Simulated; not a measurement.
{"formula": "Ti4SnC2", "space_group": "R-3m", "property": "plasma frequency and Fermi velocity", "method": {"name": "r²SCAN", "program": "The DFT code and BoltzTraP2 26.3.1", "known_error": "In our tests on 28 metals, its plasma frequencies missed the measured ones by 13% in the median and were mostly too high, most of all in the magnets Fe and FeSn, at 1.7 and 2.6 times the measured."}, "notes": ["BoltzTraP2 interpolated the bands from 612 irreducible k-points. The sums over the Fermi surface are at 300 K, without spin–orbit coupling. The plasma frequency is Drude's, unscreened. All electrons are taken to have one mean free path λ, which isn't calculated. Correlations that make electrons heavier are left out.", "These are the figures of the magnetic order that is given, and can change much with that order."], "caution": "The crystal's structure or ground state is in some doubt; see the notes after the results.", "values": {"plasma_frequency_eV": 3.44, "rms_fermi_velocity_1e5_m_per_s": 3.75, "resistivity_times_mean_free_path_1e-16_ohm_m2": 18.0, "lowest_plasma_frequency_eV": 1.51, "highest_plasma_frequency_eV": 4.08, "resistivity_times_mean_free_path_along_best_axis_1e-16_ohm_m2": 12.9, "resistivity_times_mean_free_path_along_worst_axis_1e-16_ohm_m2": 85.8, "spin_polarisation_of_current_percent": -17}, "structure": {"cell": {"a": 3.126, "c": 35.395}, "sites": [["Ti", "6c", 0, 0, 0.1308], ["Ti", "6c", 0, 0, 0.2662], ["Sn", "3a", 0, 0, 0], ["C", "6c", 0, 0, 0.4312]], "relaxed_in": "r²SCAN", "starting_structure": "a calculated one from the Alexandria database"}, "ground_state": {"method": "r²SCAN", "program": "dft", "energy_above_hull_meV_per_atom": 71, "magnetic_order": "ferromagnetic", "kind_of_order_is_decided_in_this_method": false}, "notes_on_the_results": {"notes": ["The plasma frequency is 4.08 eV in the ab plane and 1.51 along c, with a root mean square of 3.44.", "The resistivity times λ is 12.9 × 10⁻¹⁶ Ω m² in the ab plane and 85.8 along c, with a harmonic mean of 18.0.", "The mean plasma frequency is 2.22 eV for the majority spin and 2.63 eV for the minority spin, which add in squares. In these sums the two spins have 0.30 and 0.16 states per eV and atom, with root-mean-square velocities of 2.97 and 4.93 × 10⁵ m/s. With one relaxation time, the current's spin polarisation is 17%, in favour of the minority spin.", "The remaining notes are on the crystal's structure and ground state.", "The magnetic order is undecided, since the lowest states are too close to rank with confidence. DFT often gives a metal weak moments that the real one lacks, so this one's may not be real."]}, "run_times": {"this_property": ["r²SCAN single point with band energies, 5 runs (7 atoms, 1,024 k-points, spin-polarised): from 12 s (bands at 228 k-points) to 20 s (bands at 320 k-points) on 16 vCPUs (AMD EPYC), summing to 80 s.", "BoltzTraP2, band interpolation and Boltzmann transport, 3 runs (7 atoms, 12 bands): from 9 s (111 irreducible k-points) to 11 s (612 irreducible k-points) on 4 vCPUs (Intel Xeon), summing to 29 s.", "Together these used 23 vCPU-minutes."]}}